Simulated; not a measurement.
{"formula": "MoC", "space_group": "P6_3/mmc", "property": "relaxed structure and ground state", "method": {"name": "RPBE", "program": "dft", "in_general": "The crystal is relaxed with density functional theory in a plane-wave PAW code, using RPBE, a GGA functional, with spin. DFT starts from a learned potential's guess (PET-MAD or PET-OMat) where that lies near the starting structure, and from the starting structure too where the guess goes far. A few collinear magnetic orders are tried wherever a moment survives, and the relaxation keeps the starting symmetry unless such an order lowers it. All this is at 0 K, for perfectly ordered crystals, without zero-point energy, spin–orbit coupling, a Hubbard U or long-range dispersion forces."}, "structure": {"cell": {"a": 3.025, "c": 10.731}, "sites": [["Mo", "4f", "1/3", "2/3", 0.6198], ["C", "2a", 0, 0, 0], ["C", "2c", "1/3", "2/3", 0.25]], "relaxed_in": "RPBE", "starting_structure": "a calculated one from the Materials Project", "before_relaxation": {"space_group": "P6_3/mmc", "cell": {"a": 2.993, "c": 10.93}, "sites": [["Mo", "4f", "1/3", "2/3", 0.6212], ["C", "2a", 0, 0, 0], ["C", "2c", "1/3", "2/3", 0.25]]}}, "values": {"volume_Å3_per_atom": 10.63, "density_g_per_cm3": 8.43, "formation_energy_eV_per_atom": 0.123, "band_gap_eV": 0.0, "magnetic_order": "none"}, "notes_on_the_results": {"notes": ["Relaxed MoC: space group P6_3/mmc, 8 atoms in the primitive cell, 10.63 Å³ per atom, 8.43 g/cm³", "Neighbours: Mo has 6 C (3 at 2.17 and 3 at 2.24 Å) and 10 Mo (1 at 2.79, 6 at 3.03 and 3 at 3.11 Å) [MoC₆ octahedron, angles 85 to 93°]. C1 has 6 Mo at 2.17 Å. C2 has 6 Mo at 2.24 Å.", "DFT ends in this structure both from the starting structure and from a learned potential's guess.", "Formation energy: 0.123 eV per atom, from bcc Mo (space group Im-3m) and graphite (space group P6_3/mmc).", "Magnetism: no moments. No lower state came from starting with parallel or opposed spins.", "Band gap (RPBE): none, so it is a metal. The density of states at the Fermi level, averaged over about 0.1 eV, is 0.69 per eV per atom."]}, "run_times": {"this_calculation": ["The learned potential PET-MAD, first guess at the structure, which DFT may not use (8 atoms): 12 s on 4 vCPUs (AMD EPYC).", "RPBE single point, 12 runs: from 3 s (8 atoms, 192 k-points, spin-polarised) to 9 s (16 atoms, 288 k-points, spin-polarised, light settings) on 4 vCPUs (AMD EPYC), summing to 58 s.", "RPBE relaxation, 4 runs (8 atoms): from 4 s (576 k-points, 2 steps) to 7 s (1,280 k-points, 6 steps) on 4 vCPUs (AMD EPYC), summing to 21 s.", "RPBE single point with band energies (8 atoms, 676 k-points, bands at 216 k-points): 6 s on 4 vCPUs (AMD EPYC).", "Together these used 6.5 vCPU-minutes."]}}